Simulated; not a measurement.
{"formula": "Ti2Mo", "space_group": "I4/mmm", "property": "electric field gradients and quadrupole couplings", "method": {"name": "r²SCAN", "program": "dft", "known_error": "In our tests on 74 crystals, none a known magnet or with a U, 83 quadrupole couplings lay typically 10% from the measured ones, but small ones can be far off, and in four salts with nearly degenerate d orbitals Fe's Mössbauer splittings were mostly 1.6 to 3 times too large."}, "notes": ["The gradients are for atoms at rest. Vzz is the tensor's principal value of largest size. A coupling is the size of eQVzz/h, for the isotope's tabulated quadrupole moment Q (Stone, IAEA, INDC(NDS)-0833, 2021).", "The gradients are those of the magnetic state, whose order, uneven filling of the orbitals or slight distortion can give a site a gradient or an asymmetry that the structure's symmetry forbids. Where it makes a site's atoms differ, the largest is given. An NQR line leaves out the hyperfine field of that order, which would split it."], "caution": "Some of these results are doubtful; see the notes after them.", "values": {"sites": {"Ti": {"Vzz_1e21_V_per_m2": -0.31, "asymmetry": 0.0, "Vzz_axis": "along c (towards a neighbouring Ti)", "isotope": "49Ti", "quadrupole_coupling_size_MHz": 1.88, "highest_NQR_line_MHz": 0.403}, "Mo": {"Vzz_1e21_V_per_m2": 4.26, "asymmetry": 0.0, "isotope": "95Mo", "quadrupole_coupling_size_MHz": 2.27, "highest_NQR_line_MHz": 0.68}}}, "structure": {"cell": {"a": 3.213, "c": 9.602}, "sites": [["Ti", "4e", 0, 0, 0.349], ["Mo", "2a", 0, 0, 0]], "relaxed_in": "r²SCAN", "starting_structure": "a calculated one from the Open Quantum Materials Database"}, "ground_state": {"method": "r²SCAN", "program": "dft", "energy_above_hull_meV_per_atom": 47, "magnetic_order": "ferromagnetic", "kind_of_order_is_decided_in_this_method": false}, "notes_on_the_results": {"notes": ["At Mo, a coarser mesh of k-points may change the gradient by up to a quarter, or by 0.04 × 10²¹ V/m² where it is small.", "The remaining notes are on the crystal's structure and ground state.", "The crystal lies 47 meV per atom above another structure of this formula, one built by analogy with a form of TiTaMo, in space group C2/m.", "The magnetic order is undecided, since the lowest states are too close to rank with confidence. DFT often gives a metal weak moments that the real one lacks, so this one's may not be real."]}, "run_times": {"this_property": ["r²SCAN single point with electric field gradients, 2 runs (3 atoms, spin-polarised): 21 s (7,776 k-points) and 35 s (21,600 k-points) on 16 vCPUs (AMD EPYC)."]}}